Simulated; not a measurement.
{"formula": "AlTi4N3", "space_group": "P6_3/mmc", "property": "the elastic constants, and the bulk, shear and Young's moduli", "method": {"name": "small strains, starting from the crystal as relaxed in r²SCAN", "program": "VASP 6.6.1", "run_in": "r²SCAN", "as_run": ["VASP strained the relaxed crystal, in r²SCAN."], "in_general": "The cell is strained slightly along each independent direction, its atoms are relaxed, and the elastic constants are read from the stresses, in the ground state's own method and magnetic order. The moduli are Hill's means for a dense polycrystal at 0 K. They say how a perfect crystal gives at first, and nothing of when it yields or breaks. Our DFT code, VASP or ABINIT gives the forces and stresses, and our own scripts fit the constants to them. Outside our DFT code they also relax the atoms, and they correct VASP's stress for its cutoff."}, "notes": ["VASP strained the relaxed crystal, in r²SCAN."], "values": {"bulk_modulus_in_GPa": 213, "shear_modulus_in_GPa": 164, "Young's_modulus_in_GPa": 391}, "structure": {"cell": {"a": 2.978, "c": 23.415}, "sites": [["Al", "2c", "1/3", "2/3", 0.25], ["Ti", "4e", 0, 0, 0.1544], ["Ti", "4f", "1/3", "2/3", 0.0539], ["N", "2a", 0, 0, 0], ["N", "4f", "1/3", "2/3", 0.6052]], "relaxed_in": "r²SCAN", "starting_structure": "a measured one from the Crystallography Open Database"}, "notes_on_the_results": {"notes": ["Elastic constants in GPa (atoms relaxed under strains of about 2%, x along a and y in the plane of a and b): C₁₁ = 438, C₁₂ = 108, C₁₃ = 108, C₃₃ = 395, C₄₄ = 169.", "A polycrystal, by Hill's mean: bulk modulus 213 GPa, shear modulus 164 GPa, Young's modulus 391 GPa, Poisson's ratio 0.19."]}, "run_times": {"this_calculation": ["The learned potential PET-OMat, finite-difference Hessian to precondition DFT's relaxation, 4 runs (16 atoms): 9 to 13 s each on 4 vCPUs (AMD EPYC), summing to 45 s.", "VASP, r²SCAN relaxation in a fixed cell for the elastic constants, 2 runs (16 atoms, 1,083 k-points, 3 steps): 19 to 22 min each on 16 vCPUs (AMD EPYC).", "VASP, r²SCAN relaxation in a fixed cell for the elastic constants, 2 runs (16 atoms, 1,083 k-points): 42 min (3 steps) and 60 min (4 steps) on 32 vCPUs.", "Together these used 66 vCPU-hours."]}}